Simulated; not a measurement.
{"material": "amorphous SiO₂/largely crystalline HfO₂ with an oxide layer of 50% Be and 50% P", "family": "dipole layers between amorphous silica and largely crystalline hafnia", "design": {"dopant": "Be", "codopant": "P", "share": 50}, "added_cations_1e14_per_cm2": {"Be": 3.63, "P": 3.63}, "method": "Learned potentials made this structure. NEP89 quenched the two films, and PET-MAD relaxed them, and then, with every mass set to 25 u, melted the middle of the stack at 5000 K, held it at 3200 K for 4.5 ps, cooled it to 1400 K in 9 ps and then to 100 K, and relaxed it. r²SCAN at 500 eV (PAW, Γ point, dipole correction) then relaxed it for up to 12 steps, towards 0.12 eV/Å. Atoms tagged 0 stayed where the potentials put them, and those tagged 2 moved as one body. The undoped stacks' and crystalline oxides' values were calculated beforehand in the DFT code, with the same PAW files. A threshold shift is the vacuum step of a blank, which is the same stack with a layer of HfO₂, less this stack's. In trials with P alone, no chain of bonds joined the silica to the hafnia in 3 of 16 cells. The shift of such a cell is that of two separate faces with the oxide between them, and not of a bonded gate stack.", "check_against_measurements": "This method missed its check: for six elements, differences between mean shifts were 0.32 V off, where 0.25 was allowed and predicting no change gives 0.44. That supports a large change's direction, and not its size. The other quantities are unchecked. No measured shift was compared for Be. No measured shift was compared for P.", "limits": "There is no silicon channel, gate metal or fixed charge, and the layer was put at the interface by hand. The potentials have no explicit long-range electrostatics. PET-MAD's energies favour large dipoles more than r²SCAN's do, so it probably exaggerates differences between layers. The slab's free faces can set its gap. The melt's height is fixed by an assumed volume for each oxide, which the added thickness mostly repeats.", "note": "This is one small glass. Its step scatters from glass to glass by 0.6 to 1.2 V, depending on the layer, so only the mean of many is a prediction. A state's shares are as the DFT code divides it among the atoms, and another division would give other shares.", "zero_of_the_shifts": "The blank only adds HfO₂ to HfO₂, which should shift nothing, yet its vacuum step lies 0.26 ± 0.05 V from that of the stack with no layer, for an unknown cause. So the zero of these shifts is unsure by about that much, and those from the blank were mostly more negative than the measured ones. This layer's mean shift is negative from the blank and positive from the stack with no layer, so the calculation doesn't show which way it moves a threshold.", "threshold_shift_of_all_cells_V": {"mean": -0.254, "standard_error": 0.106, "cells": 126, "mean_from_the_stack_with_no_layer": 0.026}, "r2SCAN": {"vacuum_step_hafnia_less_silica_eV": -1.621, "slab_gap_eV": 3.651, "highest_filled_state_shares": {"O": 0.95, "Si": 0.0, "Hf": 0.05, "Be": 0.0, "P": 0.0}, "lowest_empty_state_shares": {"O": 0.47, "Si": 0.0, "Hf": 0.53, "Be": 0.0, "P": 0.0}, "threshold_shift_V": 0.645, "largest_force_left_eV_per_angstrom": 0.074, "dopants": {"Be": {"effective_coordination_number": 3.54, "oxygen_bond_angstrom": 1.606, "share_of_its_oxygens_on_Si": 0.08, "share_of_its_oxygens_on_Hf": 0.58}, "P": {"effective_coordination_number": 3.93, "oxygen_bond_angstrom": 1.536, "share_of_its_oxygens_on_Si": 0.2, "share_of_its_oxygens_on_Hf": 0.53}}, "Si_O_Si_bridges": 45, "oxygens_on_one_Si": 6, "O_O_bonds": 0}, "structure_from_the_learned_potentials": {"cell_angstrom": [10.5, 10.5, 29.0], "elements": "O O O O O O Si O Si Si Si O O O O O Si Si Si O O O O O O Si Si Si O O O Si O O O O Si O O O O Si O O O O Si Si O O Si Si O O Si O O O O O Si Si Si Si O O O Si O O O Si O O Hf O O Hf O Hf O O O Hf O Hf O O O O Hf O Hf Hf Hf Hf O O O O O O Hf O O O Hf O Hf O O O O Hf O O Hf Hf O O O Hf O O Hf O Hf O O O Hf Hf O O O Hf Hf O O O O Hf O O Be P O P O Be O O O O O P O O O O O O Be P O Be", "tags": "1011100110110100010100100110001000010111100100001000111100111110010101012111221222212211122121112112112221111211222212122112211221112212211122211111111111111111111111", "positions_angstrom": [[7.922, 2.745, 9.641], [5.072, 6.774, 6.452], [7.288, 5.325, 8.927], [7.678, 4.724, 11.361], [1.268, 8.2, 11.882], [7.881, 7.636, 6.114], [1.552, 8.604, 6.457], [5.334, 6.564, 10.042], [4.104, 5.579, 9.802], [4.148, 9.952, 6.289], [8.341, 0.421, 11.773], [3.075, 6.395, 10.726], [2.979, 3.093, 6.359], [3.074, 2.453, 12.034], [3.766, 5.393, 8.181], [9.77, 1.144, 8.546], [4.413, 2.364, 6.59], [5.686, 1.025, 13.143], [8.202, 1.289, 8.95], [4.404, 4.115, 10.463], [1.189, 4.68, 7.94], [5.832, 3.13, 6.282], [1.686, 0.246, 12.106], [2.469, 7.542, 7.321], [9.342, 5.638, 5.393], [1.613, 6.73, 11.272], [3.155, 0.838, 11.808], [9.357, 4.074, 5.84], [6.7, 7.83, 8.306], [0.802, 9.751, 7.32], [0.801, 6.699, 9.887], [0.252, 5.694, 8.802], [4.373, 0.968, 5.742], [9.897, 6.681, 7.801], [2.63, 5.498, 5.858], [7.73, 7.276, 10.71], [3.447, 0.871, 8.743], [8.84, 1.953, 12.214], [0.604, 9.846, 9.899], [5.64, 2.444, 12.281], [9.623, 9.944, 12.075], [7.42, 2.819, 6.562], [1.883, 1.278, 8.56], [2.966, 5.21, 15.087], [0.444, 3.66, 5.752], [4.423, 2.023, 8.178], [1.805, 4.212, 6.484], [0.62, 0.262, 8.56], [7.027, 0.175, 12.681], [3.784, 10.035, 7.882], [9.432, 7.019, 6.261], [6.34, 7.835, 6.728], [4.329, 0.216, 12.73], [9.753, 4.694, 9.627], [6.809, 6.764, 9.485], [1.398, 5.575, 12.395], [8.34, 2.939, 5.154], [7.462, 1.465, 7.495], [9.514, 6.217, 12.257], [3.671, 0.552, 10.295], [4.382, 3.41, 11.922], [7.936, 6.236, 11.969], [0.005, 5.369, 13.194], [3.541, 6.37, 6.906], [8.438, 3.956, 7.238], [7.914, 0.28, 10.189], [2.795, 9.296, 5.584], [8.191, 4.318, 9.845], [5.598, 9.187, 6.164], [10.202, 3.721, 13.261], [0.24, 7.899, 5.717], [0.65, 9.651, 11.502], [7.8, 3.091, 21.828], [2.766, 0.818, 19.091], [10.455, 4.435, 18.7], [0.919, 9.584, 15.086], [7.799, 10.092, 21.828], [3.961, 1.337, 22.325], [6.376, 8.459, 20.242], [1.296, 6.586, 23.42], [7.844, 1.339, 23.785], [10.328, 6.588, 22.026], [10.327, 3.088, 22.028], [7.755, 2.794, 19.548], [2.591, 4.837, 23.796], [1.296, 3.086, 23.421], [0.552, 5.014, 16.873], [9.02, 8.367, 20.188], [9.307, 6.396, 18.254], [7.843, 4.839, 23.783], [6.551, 3.086, 23.415], [0.842, 2.748, 19.152], [9.213, 4.837, 22.313], [0.544, 0.77, 19.136], [5.704, 4.718, 17.521], [1.777, 7.646, 20.036], [0.15, 1.337, 23.841], [7.123, 8.841, 17.94], [10.089, 0.408, 17.483], [5.404, 1.336, 23.846], [8.897, 3.354, 18.128], [3.382, 8.86, 15.215], [1.297, 10.086, 23.421], [0.149, 4.838, 23.842], [2.55, 6.59, 21.839], [6.158, 3.83, 19.234], [7.981, 6.689, 19.693], [6.65, 3.063, 16.62], [7.683, 9.866, 19.645], [10.326, 10.086, 22.03], [0.969, 9.293, 19.508], [6.884, 1.082, 18.788], [5.074, 10.087, 22.033], [6.55, 6.586, 23.414], [2.591, 1.34, 23.797], [5.403, 8.336, 23.846], [6.088, 1.218, 16.634], [9.214, 1.337, 22.313], [9.188, 1.078, 20.148], [2.548, 3.091, 21.838], [7.801, 6.591, 21.828], [2.444, 5.808, 17.017], [8.972, 4.872, 20.244], [2.591, 8.339, 23.795], [3.963, 8.336, 22.323], [6.31, 6.343, 18.612], [9.344, 6.379, 16.232], [5.403, 4.836, 23.846], [7.843, 8.338, 23.782], [4.648, 9.976, 17.872], [5.23, 8.089, 18.579], [9.567, 10.339, 15.729], [0.149, 8.336, 23.843], [5.074, 3.087, 22.033], [8.9, 8.362, 15.936], [6.55, 10.086, 23.415], [9.214, 8.337, 22.312], [1.6, 7.777, 16.674], [7.689, 5.35, 16.088], [3.786, 4.57, 17.719], [5.075, 6.586, 22.031], [3.961, 4.836, 22.324], [2.548, 10.093, 21.839], [1.6, 6.014, 19.001], [4.592, 7.866, 15.612], [2.063, 9.024, 15.914], [6.156, 8.231, 15.464], [3.443, 0.454, 17.799], [4.271, 4.637, 13.004], [7.344, 8.871, 16.308], [7.125, 6.657, 13.251], [2.277, 10.217, 17.004], [5.416, 4.586, 15.227], [9.67, 1.549, 14.521], [3.681, 8.093, 19.967], [4.323, 5.274, 14.409], [4.035, 1.608, 17.02], [5.64, 1.269, 14.71], [7.903, 3.321, 14.168], [4.686, 6.77, 14.252], [7.594, 0.012, 16.046], [10.437, 6.015, 14.626], [7.144, 4.039, 15.365], [9.125, 2.647, 13.6], [4.234, 7.11, 17.028], [6.234, 7.285, 14.25]]}, "structure_after_r2SCAN": {"cell_angstrom": [10.5, 10.5, 29.0], "elements": "O O O O O O Si O Si Si Si O O O O O Si Si Si O O O O O O Si Si Si O O O Si O O O O Si O O O O Si O O O O Si Si O O Si Si O O Si O O O O O Si Si Si Si O O O Si O O O Si O O Hf O O Hf O Hf O O O Hf O Hf O O O O Hf O Hf Hf Hf Hf O O O O O O Hf O O O Hf O Hf O O O O Hf O O Hf Hf O O O Hf O O Hf O Hf O O O Hf Hf O O O Hf Hf O O O O Hf O O Be P O P O Be O O O O O P O O O O O O Be P O Be", "tags": "1011100110110100010100100110001000010111100100001000111100111110010101012111221222212211122121112112112221111211222212122112211221112212211122211111111111111111111111", "positions_angstrom": [[7.918, 2.738, 9.642], [5.072, 6.774, 6.452], [7.326, 5.322, 8.901], [7.706, 4.713, 11.342], [1.312, 8.189, 11.87], [7.881, 7.636, 6.114], [1.552, 8.604, 6.457], [5.408, 6.521, 10.064], [4.145, 5.584, 9.795], [4.148, 9.952, 6.289], [8.37, 0.348, 11.741], [3.136, 6.48, 10.661], [2.979, 3.093, 6.359], [3.114, 2.463, 12.062], [3.766, 5.393, 8.181], [9.77, 1.144, 8.546], [4.413, 2.364, 6.59], [5.731, 0.978, 13.123], [8.202, 1.289, 8.95], [4.401, 4.113, 10.463], [1.189, 4.68, 7.94], [5.832, 3.13, 6.282], [1.699, 0.247, 12.098], [2.469, 7.542, 7.321], [9.342, 5.638, 5.393], [1.674, 6.734, 11.238], [3.172, 0.846, 11.819], [9.357, 4.074, 5.84], [6.7, 7.83, 8.306], [0.802, 9.751, 7.32], [0.824, 6.69, 9.877], [0.252, 5.694, 8.802], [4.373, 0.968, 5.742], [9.897, 6.681, 7.801], [2.63, 5.498, 5.858], [7.833, 7.252, 10.674], [3.447, 0.871, 8.743], [8.911, 1.865, 12.17], [0.623, 9.837, 9.89], [5.682, 2.403, 12.27], [9.646, 9.866, 12.06], [7.42, 2.819, 6.562], [1.883, 1.278, 8.56], [3.184, 5.189, 15.09], [0.444, 3.66, 5.752], [4.423, 2.023, 8.178], [1.805, 4.212, 6.484], [0.62, 0.262, 8.56], [7.042, 0.108, 12.621], [3.784, 10.035, 7.882], [9.432, 7.019, 6.261], [6.34, 7.835, 6.728], [4.336, 0.215, 12.753], [9.773, 4.67, 9.616], [6.863, 6.757, 9.477], [1.537, 5.532, 12.326], [8.34, 2.939, 5.154], [7.462, 1.465, 7.495], [9.651, 6.101, 12.166], [3.68, 0.567, 10.3], [4.438, 3.397, 11.918], [8.068, 6.209, 11.927], [0.145, 5.249, 13.097], [3.541, 6.37, 6.906], [8.438, 3.956, 7.238], [7.934, 0.247, 10.161], [2.795, 9.296, 5.584], [8.21, 4.306, 9.826], [5.598, 9.187, 6.164], [10.378, 3.596, 13.12], [0.24, 7.899, 5.717], [0.684, 9.634, 11.487], [8.142, 2.933, 21.794], [3.148, 0.717, 19.194], [10.748, 4.312, 18.614], [1.241, 9.579, 15.12], [8.142, 9.934, 21.795], [4.303, 1.179, 22.291], [6.727, 8.341, 20.211], [1.638, 6.428, 23.386], [8.186, 1.181, 23.751], [10.67, 6.43, 21.992], [10.669, 2.93, 21.994], [8.088, 2.665, 19.51], [2.933, 4.679, 23.762], [1.638, 2.928, 23.387], [0.841, 4.967, 16.819], [9.372, 8.201, 20.157], [9.558, 6.254, 18.196], [8.185, 4.681, 23.75], [6.893, 2.928, 23.381], [1.178, 2.637, 19.029], [9.556, 4.679, 22.279], [0.88, 0.661, 19.051], [5.979, 4.621, 17.506], [2.082, 7.559, 20.041], [0.492, 1.179, 23.807], [7.464, 8.716, 17.91], [10.339, 0.278, 17.443], [5.746, 1.178, 23.812], [9.196, 3.229, 18.062], [3.704, 8.881, 15.289], [1.639, 9.928, 23.387], [0.491, 4.68, 23.808], [2.892, 6.432, 21.805], [6.49, 3.69, 19.18], [8.293, 6.549, 19.668], [6.905, 2.97, 16.564], [8.054, 9.73, 19.599], [10.668, 9.928, 21.996], [1.298, 9.196, 19.456], [7.226, 0.95, 18.768], [5.416, 9.929, 21.999], [6.892, 6.428, 23.38], [2.933, 1.182, 23.764], [5.745, 8.178, 23.812], [6.36, 1.127, 16.594], [9.556, 1.179, 22.279], [9.551, 0.935, 20.108], [2.891, 2.933, 21.804], [8.143, 6.433, 21.794], [2.726, 5.767, 17.031], [9.316, 4.724, 20.204], [2.933, 8.181, 23.761], [4.305, 8.178, 22.29], [6.591, 6.216, 18.628], [9.566, 6.286, 16.183], [5.745, 4.678, 23.812], [8.185, 8.18, 23.749], [4.972, 9.889, 17.877], [5.56, 7.982, 18.57], [9.836, 10.254, 15.673], [0.491, 8.178, 23.809], [5.416, 2.929, 21.999], [9.184, 8.28, 15.872], [6.893, 9.928, 23.381], [9.556, 8.179, 22.279], [1.919, 7.761, 16.702], [7.89, 5.285, 16.069], [4.06, 4.526, 17.745], [5.417, 6.428, 21.998], [4.303, 4.678, 22.291], [2.891, 9.935, 21.805], [1.858, 5.953, 18.989], [4.865, 7.823, 15.641], [2.373, 9.025, 15.968], [6.421, 8.179, 15.476], [3.786, 0.388, 17.877], [4.432, 4.64, 12.988], [7.637, 8.799, 16.279], [7.351, 6.666, 13.245], [2.571, 10.213, 17.08], [5.62, 4.51, 15.194], [9.869, 1.462, 14.439], [4.003, 7.952, 19.943], [4.536, 5.24, 14.406], [4.354, 1.56, 17.105], [5.808, 1.176, 14.699], [8.116, 3.267, 14.136], [4.922, 6.73, 14.268], [7.865, -0.074, 16.002], [10.56, 5.84, 14.55], [7.37, 3.966, 15.339], [9.294, 2.552, 13.53], [4.534, 7.032, 17.022], [6.462, 7.242, 14.264]]}, "run_times": ["melt and quench of 2 cells with the learned potential PET-MAD, 64 runs (166 atoms): 2,256 to 5,092 s each on 4 vCPUs (AMD EPYC, Intel Xeon).", "r²SCAN relaxation, 126 runs (166 atoms): 120 to 810 s each on 16 vCPUs (AMD EPYC, Intel Xeon).", "HSE06 single point, 4 runs (166 atoms): 592 to 668 s each on 16 vCPUs (AMD EPYC, Intel Xeon)."]}